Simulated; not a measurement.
{"formula": "Nb3RhIr2", "space_group": "P4/mmm", "property": "optical response and colour of a metal", "method": {"name": "r²SCAN", "program": "dft", "known_error": "In our tests on 21 metals, its reflectance near 633 nm missed the measured one by 4 percentage points in the median, but by 19 to 28 in copper, TiN and AuAl₂, and in an earlier test by 38 in VN."}, "notes": ["The spectrum is that of independent particles, without local fields or spin–orbit coupling. The free electrons' damping isn't calculated, but taken as 0.1 eV. The transitions between bands are smeared by 0.1 eV, and their lifetimes, which would smooth peaks and dips, are left out.", "A reflectance is a flat surface's at normal incidence, and the colour is that of its mirror reflection in daylight. They and ε are means over polarisations. The film is free-standing and has that mean ε, and the sunlight is AM1.5G. The sphere is far smaller than the wavelength, and a value for a range is a mean over photon energy.", "The lowest plasmon is taken as the first energy at which ε₁ rises through zero with an ε₂ under 2, or under 5 if that zero is sharp. The strongest peak of energy loss can lie far higher. Over 8 eV ε₁ often grazes zero, so the plasmon can be many eV wide, and another zero could have counted. Its energy hasn't been tested against measurement."], "structure": {"cell": {"a": 2.857, "c": 11.59}, "sites": [["Nb", "1a", 0, 0, 0], ["Nb", "2g", 0, 0, 0.3337], ["Rh", "1d", 0.5, 0.5, 0.5], ["Ir", "2h", 0.5, 0.5, 0.1682]], "relaxed_in": "r²SCAN", "starting_structure": "a calculated one from the Alexandria database"}, "values": {"unscreened_plasma_energy_of_free_electrons_eV": 7.36, "least_unscreened_plasma_energy_over_polarisations_eV": 6.84, "polarisation_of_plasmon_and_onset": "across c", "lowest_plasmon_eV": 12.84, "interband_onset_eV": null, "reflectance_percent": {"450 nm": 61, "550 nm": 59, "633 nm": 55, "650 nm": 54}, "permittivity_at_633_nm": {"ε1": 11, "ε2": 29}, "interband_ε2": {"0.5 eV": 50, "0.75 eV": 29, "1 eV": 19, "1.25 eV": 11, "1.5 eV": 12, "2 eV": 29, "3 eV": 25, "5 eV": 14}, "colour_CIELAB": {"L*": 81, "a*": -2, "b*": -3, "C*": 3}, "sunlight_absorbed_by_an_opaque_piece_percent": 35, "daylight_through_a_10_nm_film_percent": 12, "width_of_hyperbolic_range_eV": 0.0, "absorption_of_a_small_sphere_in_water_um2_per_um3": {"400 to 700 nm": 8.6, "700 to 1350 nm": 5.9}, "mean_interband_ε2_from_800_to_2500_nm": 21}, "ground_state": {"method": "r²SCAN", "program": "dft", "energy_above_hull_meV_per_atom": 21, "magnetic_order": "none"}, "notes_on_the_results": {"notes": ["The free electrons' plasma energy is 7.36 eV (7.6 across c and 6.8 along c). The plasmon is given for light polarised across c, where the crystal conducts best. That polarisation's ε₁ first rises through zero at 1.49 eV, but with an ε₂ of 14 that is too damped to count as a plasmon. The lowest zero that is sharp, or has little loss, is the plasmon at 12.84 eV.", "Up to 8 eV, the mean ε₂ of the transitions between bands has a local peak of 34 at 2.3 eV. For light polarised across c, the ε₂ of the transitions between bands is already over 1 at 0.3 eV, the lowest energy that is looked at, so no onset is given. A clear window, in which it stays under 1 just above the plasmon, is looked for only where the plasmon lies under 5 eV.", "At 633 nm, depending on the polarisation, it reflects 57% across c and 51% along c, a contrast of 7 points by the unrounded values.", "Between 0.5 and 5 eV, a small sphere of it in water absorbs with its most prominent peak at 1.44 eV, where its cross-section for each volume is 12 μm² per μm³ and ε is −2.3 + 12i for the polarisation that absorbs most. By 5 eV that cross-section has risen further, to 39. The sphere's plasmon needs ε₁ near −3.5 and a small ε₂.", "From 3.14 eV to 4.46 eV, ε₁ is negative for one polarisation and positive for another, and that is the widest of several such stretches. But to count as hyperbolic it has to be larger in size than ε₂ in both, and no such range is 0.05 eV wide. Within that stretch it comes nearest at 3.60 eV, where ε is −5.8 + 16i across c and 4.0 + 18i along c."]}, "run_times": {"this_property": ["r²SCAN single point with independent-particle optics (6 atoms, 676 k-points, 338-point k-mesh for the optics, 108 bands, k·p interpolation between the k-points): 80 s on 4 vCPUs (AMD EPYC)."]}}